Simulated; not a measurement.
{"formula": "Li2LaTa2O7", "space_group": "I4/mmm", "property": "electric field gradients and quadrupole couplings", "method": {"name": "r²SCAN", "program": "dft", "known_error": "In our tests on 74 crystals, 83 quadrupole couplings of various elements lay typically 10% from the measured ones, and within 25% four times in five, though small ones can be far off."}, "notes": ["The gradients are for atoms at rest. Vzz is the tensor's principal value of largest size. A coupling is the size of eQVzz/h, for the isotope's tabulated quadrupole moment Q (Stone, IAEA, INDC(NDS)-0833, 2021). A site's number counts its element's sites in the structure's order.", "Spin–orbit coupling is left out, which can move the gradients at and beside Ta. In our tests it moved some heavy elements' by next to nothing, and Bi's in Bi₂Se₃ by over half."], "caution": "Some of these results are doubtful; see the notes after them.", "values": {"sites": {"Li": {"Vzz_1e21_V_per_m2": 0.25, "asymmetry": 0.0, "isotope": "7Li", "quadrupole_coupling_size_MHz": 0.241, "highest_NQR_line_MHz": 0.121}, "La": {"Vzz_1e21_V_per_m2": -0.75, "asymmetry": 0.0, "Vzz_axis": "along c", "isotope": "139La", "quadrupole_coupling_size_MHz": 3.74, "highest_NQR_line_MHz": 0.802}, "Ta": {"Vzz_1e21_V_per_m2": -5.08, "asymmetry": 0.0, "isotope": "181Ta", "quadrupole_coupling_size_MHz": 389, "highest_NQR_line_MHz": 83.4}, "O1": {"Vzz_1e21_V_per_m2": 0.49, "asymmetry": 0.0, "isotope": "17O", "quadrupole_coupling_size_MHz": 0.301, "highest_NQR_line_MHz": 0.09}, "O2": {"Vzz_1e21_V_per_m2": -2.76, "asymmetry": 0.0, "isotope": "17O", "quadrupole_coupling_size_MHz": 1.71, "highest_NQR_line_MHz": 0.512}, "O3": {"Vzz_1e21_V_per_m2": 1.61, "asymmetry": 0.35, "isotope": "17O", "quadrupole_coupling_size_MHz": 0.998, "highest_NQR_line_MHz": 0.293}}}, "structure": {"cell": {"a": 3.97, "c": 18.243}, "sites": [["Li", "4d", 0, 0.5, 0.25], ["La", "2a", 0, 0, 0], ["Ta", "4e", 0, 0, 0.3854], ["O", "2b", 0, 0, 0.5], ["O", "4e", 0, 0, 0.2824], ["O", "8g", 0, 0.5, 0.0985]], "relaxed_in": "r²SCAN", "starting_structure": "a calculated one from the Materials Project"}, "ground_state": {"method": "r²SCAN", "program": "dft", "energy_above_hull_meV_per_atom": 53, "magnetic_order": "none"}, "notes_on_the_results": {"notes": ["At Li, Ta, O1, O2 and O3, a coarser mesh of k-points may change the gradient by up to a quarter, or by 0.04 × 10²¹ V/m² where it is small.", "The remaining notes are on the crystal's structure and ground state.", "The ground state's Fermi level lies about 1.4 eV above a gap of about 3.1 eV, with 1 electron between them for every 12 atoms."]}, "run_times": {"this_property": ["r²SCAN single point with electric field gradients (12 atoms, 1,600 k-points): 8 s on 16 vCPUs (AMD EPYC).", "r²SCAN single point with electric field gradients (12 atoms, 675 k-points): 16 s on 4 vCPUs (AMD EPYC).", "Together these used 3.2 vCPU-minutes."]}}